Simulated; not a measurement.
{"formula": "NaVSe2", "space_group": "R-3m", "property": "surface energy and work function", "of": {"face": "(0 1 -1 2)", "termination": "Se, with NaV at 1.46 Å beneath it as cut"}, "method": {"name": "r²SCAN on a slab", "program": "dft", "known_error": "In our r²SCAN tests on four faces of Fe and Ni, work functions were 0.25 to 1.0 eV too low, and Fe's mean surface energy matched measurement; other magnets' are untested."}, "notes": ["The slab was started in the crystal's magnetic order, and no other was tried at the face.", "The surface stress is rough: in our test on one face of a metal, it went from 0.8 to 1.9 N/m with the mesh and the thickness.", "The moments are sizes, for each element's outermost atoms, however deep those lie. Each is within a sphere whose radius is about 0.4 of its atom's shortest bond, so a change in that bond at the face changes the value by that alone.", "The cut parts a slightly buckled plane of atoms, and a face that ends in the whole plane can have very different values.", "The cut breaks 14.7 Na–Se (2.95 to 2.96 Å) and 7.4 V–Se (2.59 Å) bonds per nm², for the two new faces together.", "The slab is bare and stoichiometric. A learned potential (PET-OMat) chose its cut and starting positions, from which r²SCAN relaxed it, with its middle held. A reconstruction may have been missed, and no other thickness was tried.", "The remaining notes are on the crystal's structure and ground state.", "Without a U, r²SCAN can turn an insulating sulfide or selenide with moments into a metal, as r²SCAN did GaV₄S₈ in our tests, though most such metals had no gap in HSE06 either.", "r²SCAN can give a metal moments that are too large, or that the real one lacks, and can choose the wrong order."], "caution": "Some of these results are doubtful; see the notes after them.", "structure": {"cell": {"a": 3.754, "c": 20.597}, "sites": [["Na", "3a", 0, 0, 0], ["V", "3b", 0, 0, 0.5], ["Se", "6c", 0, 0, 0.2361]], "relaxed_in": "r²SCAN", "starting_structure": "a calculated one from the Materials Project", "slab": {"atoms": 32, "thickness_A": 12.3, "surface_cell": {"a": 7.2, "b": 7.56, "gamma": 89.3}}}, "values": {"surface_energy_J_per_m2": 0.59, "work_function_eV": 4.67, "tensile_surface_stress_averaged_over_directions_N_per_m": 0.8, "outer_atoms_move_out_from_slab_middle_A": {"Se": -0.13}, "moment_within_spheres_of_topmost_atoms_μB": {"V": 1.65}, "their_moment_within_spheres_in_the_crystal_μB": {"V": 1.9}}, "ground_state": {"method": "r²SCAN", "program": "dft", "energy_above_hull_meV_per_atom": 0, "magnetic_order": "ferromagnetic", "kind_of_order_is_decided_in_this_method": false}, "notes_on_the_results": {"notes": ["Relaxed in a learned potential, the crystal itself gains a little by distorting, which may have lowered this surface energy by up to 0.04 J/m².", "The remaining notes are on the crystal's structure and ground state.", "The magnetic order is undecided, since an order that lay near or below parallel spins in rougher runs has no final run on this structure.", "A distortion to a lower symmetry strains the crystal by up to 1.4%, which is averaged out in the structure that is given."]}, "run_times": {"this_property": ["The learned potential PET-OMat, first guess at the structure, which DFT may not use (8 atoms): 9 s on 4 vCPUs (Intel Xeon).", "The learned potential PET-OMat, screening and relaxations of candidate slabs, 3 runs (at most 96 atoms): from 44 s (1 face) to 3.5 min (13 faces) on 16 vCPUs (AMD EPYC), summing to 4.9 min.", "r²SCAN relaxation in a fixed cell, 3 runs (spin-polarised, cell with vacuum, 5 steps): from 90 s (32 atoms, 25 k-points) to 6.2 min (56 atoms, 18 k-points) on 16 vCPUs (AMD EPYC), summing to 9.2 min.", "r²SCAN single point, 6 runs (spin-polarised): from 80 s (8 atoms, 1,440 k-points) to 6.4 min (56 atoms, 36 k-points, cell with vacuum) on 16 vCPUs (AMD EPYC), summing to 15 min.", "Together these used 7.7 vCPU-hours.", "These runs were for 3 cuts of its faces together."]}}